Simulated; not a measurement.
{"material": "amorphous SiO₂/largely crystalline HfO₂ with an oxide layer of 75% Tm and 25% C", "family": "dipole layers between amorphous silica and largely crystalline hafnia", "design": {"dopant": "Tm", "codopant": "C", "share": 25}, "added_cations_1e14_per_cm2": {"C": 1.81, "Tm": 5.44}, "method": "Learned potentials made this structure. NEP89 quenched the two films, and PET-MAD relaxed them, and then, with every mass set to 25 u, melted the middle of the stack at 5000 K, held it at 3200 K for 4.5 ps, cooled it to 1400 K in 9 ps and then to 100 K, and relaxed it. r²SCAN in our DFT code at 500 eV (PAW, Γ point, dipole correction) then relaxed it for up to 12 steps, towards 0.12 eV/Å. Atoms tagged 0 stayed where the potentials put them, and those tagged 2 moved as one body. The undoped stacks' and crystalline oxides' values were calculated beforehand in our DFT code, with the same PAW files. A threshold shift is the vacuum step of a blank, which is the same stack with a layer of HfO₂, less this stack's. The learned potential is poor for open 4f shells, so it melted Lu in place of Tm, and only the DFT relaxation tells the two apart. There Tm is trivalent, with its 4f electrons held in the core, so their levels are left out of the gap. In trials with C alone, no chain of bonds joined the silica to the hafnia in 12 of 16 cells. The shift of such a cell is that of two separate faces with the oxide between them, and not of a bonded gate stack. About half of the carbon was free CO₂.", "check_against_measurements": {"summary": "This method missed its check against measured shifts twice. At first, against the stack with no layer, only three of La, Al, Y, Mg and Sc had the right sign, where four were asked. The blank was brought in after that, and Ti, Ta, Sr and three lanthanides were tried, the last with Y standing in for them in the melt. Differences between layers were then 0.32 V off (root mean square), where 0.25 was allowed and predicting no change gives 0.44. Against the blank, ten of the 11 shifts were too negative, and two of the three measured as positive weren't reproduced. The most negative shift was about twice the largest reported for it, and for the four new elements with negative measured shifts, differences were no better than predicting none. So the check supports a large change's direction, and not its size. Most measured doses are unknown, and two values are inferred from abstracts. The other elements, and the gap, thickness and energy, are unchecked.", "properties": {"threshold shift": {"bar": "missed, with differences between layers 0.32 V off, where 0.25 was allowed and predicting no change gives 0.44, and two of three measured positive shifts not reproduced", "least_change_taken_as_resolved": "0.75 V"}}}, "limits": "There is no silicon channel, gate metal or fixed charge, and the layer was put at the interface by hand. The potentials have no explicit long-range electrostatics. PET-MAD's energies favour large dipoles more than r²SCAN's do, so it probably exaggerates differences between layers. The slab's free faces can set its gap. The melt's height is fixed by an assumed volume for each oxide, which the added thickness mostly repeats.", "caution": "Some of these results are doubtful; see the notes after them.", "zero_of_the_shifts": "The blank only adds HfO₂ to HfO₂, which should shift nothing, yet its vacuum step lies 0.26 ± 0.05 V from that of the stack with no layer, for an unknown cause. So the zero of these shifts is unsure by about that much, and those from the blank were mostly more negative than the measured ones.", "cells": 124, "threshold_shift_V": {"mean": -0.318, "standard_error": 0.092}, "added_thickness_angstrom": {"mean": 2.791, "standard_error": 0.028}, "slab_gap_r2SCAN_plus_HSE06_opening_eV": {"mean": 4.834, "standard_error": 0.054}, "energy_per_cation_from_crystalline_oxide_eV": {"mean": 0.165, "standard_error": 0.033}, "single_cells_shifts_V": [2.19, -0.82, 1.73, -1.36, 0.25, -0.75, -0.59, -1.7, -0.1, 0.37, 0.51, -1.22, -0.37, 0.46, 1.27, -0.45, -2.09, -1.33, -0.16, -2.52, -0.24, 0.39, -1.23, -0.65, 0.18, -0.11, -0.68, -0.1, 0.39, -0.1, 0.53, -0.17, -1.03, -0.98, 2.06, 0.1, -0.52, -0.99, 1.19, -0.28, 0.91, 0.48, 0.2, -1.83, 0.88, -1.51, 0.77, 0.39, -1.53, -0.55, -1.87, 0.24, 1.46, 1.91, 1.02, -1.04, -1.58, 0.25, -0.68, -0.31, 0.6, -2.3, -0.45, -1.15, -0.6, -1.68, -1.43, -0.85, 0.73, 1.1, 1.35, -1.58, -0.37, -2.06, -0.54, 0.35, -0.97, 0.27, -0.57, -0.81, -0.09, 0.18, -0.14, -2.61, 0.01, -0.9, -0.42, 0.43, -0.76, 0.49, 1.14, 1.84, 0.8, 0.67, -0.94, 0.75, -1.76, -0.72, -1.05, -1.32, 0.15, -0.26, -0.45, -0.72, 0.57, -3.14, -0.02, -0.26, -2.07, -1.19, -0.89, -0.35, 0.1, -0.31, -0.14, 0.52, -0.42, -1.16, -0.08, -1.83, -0.79, -0.51, 0.41, 0.06], "report": "Means over 124 cells, each ± its standard error. Learned potentials melted, quenched and relaxed them, and r²SCAN relaxed their middles further.\nLeft out: 2 because an atom of the melt reached an outer face; 2 because the gap was under 0.2 eV.\nThreshold shift from the blank: −0.32 ± 0.09 V. Single cells scatter by 1.02 V, with quartiles of −0.97, −0.31 and +0.39 V.\nThat is a dipole of −0.12 ± 0.03 D for each added cation, counted positive where the hafnia's side is positive.\nFrom the stack with no layer, the shift would be −0.05 ± 0.09 V. The check against measurements didn't settle which zero is better.\nFormal ionic charges on the same atoms, with no electronic screening, would give −0.14 ± 0.34 V from the blank.\nIn 4 of the cells, HSE06 at fixed atoms moves the shift by +0.03 ± 0.04 V. That isn't included.\nNo measured shift was compared for C.\nNo measured shift was compared for Tm.\nC: effective coordination number 2.7, with C–O bonds of 1.25 Å. Of its oxygens, 9% also bind Si and 30% Hf. Its depths have a standard deviation of 1.7 Å.\nTm: effective coordination number 5.2, with Tm–O bonds of 2.20 Å. Of its oxygens, 40% also bind Si and 55% Hf. Its depths have a standard deviation of 2.0 Å.\nAgainst the stack with no layer, Si–O–Si bridges change by −1.6 ± 0.2 a cell, and oxygens on just one Si by +3.2 ± 0.3. Against the blank, whose HfO₂ itself opens about two bridges, they change by +0.4 ± 0.2 and −0.9 ± 0.3.\nThickness added to the stack with no layer: +2.79 ± 0.03 Å. The melt was held 2.89 Å taller, by an assumed 39.8 Å³ for each added cation with its oxygen, so this thickness mostly repeats an input.\nGap of the whole slab: 4.83 ± 0.05 eV, against 5.09 in the blank. It is r²SCAN's mean of 3.83 eV, plus the 1.00 eV that HSE06 adds in 4 of the cells.\nIn r²SCAN the highest filled state lies 95% on O, with 32% in the two unmelted outer layers. In r²SCAN the lowest empty state lies 46% on Hf, 46% on O, with 59% in the two unmelted outer layers. A state's shares are as our DFT code divides it among the atoms, and another division would give other shares.\nEnergy to take in a cation from CO₂ (space group 205, relaxed in r²SCAN in VASP) and Tm₂O₃ (space group 206, relaxed in r²SCAN in VASP): +0.16 ± 0.03 eV. It includes what the fast quench leaves in the glass.\nThe learned potential is poor for open 4f shells, so it melted Lu in place of Tm, and only the DFT relaxation tells the two apart. There Tm is trivalent, with its 4f electrons held in the core, so their levels are left out of the gap.\nIn trials with C alone, no chain of bonds joined the silica to the hafnia in 12 of 16 cells. The shift of such a cell is that of two separate faces with the oxide between them, and not of a bonded gate stack. About half of the carbon was free CO₂.\nr²SCAN's root mean square force on the melted atoms was 0.24 eV/Å before it relaxed them. The largest force left in a cell has a median of 0.12 eV/Å, and is at most 8.83.", "notes_on_the_results": {"known_limit": "Where our DFT code holds a lanthanide's 4f shell in the core, it uses pslibrary's PAW files with an added f projector. That projector was set by agreement with VASP, so a repeat in VASP isn't wholly independent. "}, "run_times": ["melt and quench of 2 cells with the learned potential PET-MAD, 64 runs (165 atoms): 2,733 to 6,020 s each on 4 vCPUs (AMD EPYC).", "r²SCAN relaxation in our DFT code, 126 runs (165 atoms): 150 to 1,183 s each on 16 vCPUs (AMD EPYC, Intel Xeon).", "HSE06 single point in our DFT code, 4 runs (165 atoms): 540 to 1,807 s each on 16 vCPUs (AMD EPYC, Intel Xeon)."]}